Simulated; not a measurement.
{"kind": "the pinning of a ferroelectric domain wall by a point defect", "material": "AlN", "phase": "wurtzite (P6₃mc), whose non-polar parent has flat hexagonal layers. That phase is assumed, and needn't be the stable one, nor switch in practice", "condition": "on its own relaxed lattice", "wall": "180° wall on (21-30), an IDB* with a kink every 2½ cells, whose step moves those kinks", "defect": "Mg in place of Al paired with Hf in place of Al, neutral", "site": "at (0.333, 0.667, 0) and (−0.333, 0.333, −0.5) of the non-polar parent's cell", "method": "Plane-wave PAW DFT at 0 K, with no applied field and no zero-point energy, in our DFT code, whose builds are named with the runs below. The main method is r²SCAN+rVV10, on whose forces the structures were relaxed. The periodic cell has 216 sites and two walls, and is 27 Å long. Its vectors are held at the clean cell's, midway through a step. The defect repeats every 8.2 Å along the wall, one to 82 Å², and every energy is for that area. One wall was put at 8 places, 1.0 Å apart. At each, the defect began on its own site, wherever the switching had carried that, and its diffusion wasn't searched. Deep in a domain the defect lies 8.6 Å or more from either wall. Each time DFT relaxed it, the learned potential PET-MAD then relaxed 11 shaken copies, and DFT tried the lowest other forms that it found, and those from the wall's other places, if any. A wall's stated distance leaves out any slide or lean of under a fifth of a step. At its lowest place, the host's moves and any empty site count from a clean cell whose wall lies only about there, which can shift them by 0.1 Å or more. A climbing elastic band joins each place to the next. It began on the clean wall's path, and on another too where PET-MAD found a lower one from other orders of the moving rows. The values in r²SCAN, PBEsol, LDA and HSE06 are single points on the main method's structures, stretched to each one's own lattice, which tend to agree better than separate relaxations would. Our DFT code's energies are on a shifted 2×2×1 k-mesh, at a cutoff of 540 eV (510 in HSE06). Its search for lower electronic states was on for each of those points, which were closed shells, without spin.", "numerical_checks": "For 55 cases in AlN, GaN and ZnO, a cell of 1.5 or 2 times the area, with longer columns, changed 54 bindings by 0.012 eV on average (7% of their mean size, and 0.15 eV at most, though some under 0.04 eV rose by half or more), and one by 0.22 eV, or 46% (GaN's N vacancy with a charge of +3, which took another form in the wider cell). But the barrier through the defect, less the clean wall's, fell in 46 of the 47 that have one, on average by about 100% of its mean size, and in nine enough to change its sign. For three defects in PbTiO₃, at 2.25 times the area, those two changes were 27% and 87%. For six at HfO₂'s Pbca wall, at twice the area, they were 7% and 104%, and for a charged vacancy the second changed sign. At another of HfO₂'s (010) walls three bindings fell by 8 to 38%, most for a charged vacancy that had held the wall partway through a step. So barriers, and such bindings, hold only for the cell that is named. Other walls of fluorites, and the niobates, hadn't been compared so. In 16 cases VASP's bindings on the same structures differed by 4% on average. Three times as many shaken copies changed none of 15 defects in AlN, HfO₂ and PbTiO₃ by over 1 meV, but shakes can miss a lower form altogether. Only fluorites can have had such starts, and the method says if they did. ", "series": ["The 180° wall on (21-30), an IDB* with a kink every 2½ cells, whose step moves those kinks, in AlN, on its own relaxed lattice, with a defect at (0.333, 0.667, 0) and (−0.333, 0.333, −0.5) of the non-polar parent's cell, in a supercell of 216 sites, changing the defect"], "lab_check": "No measured barrier or binding energy was found, nor any directly measured wall energy, so those are unchecked. The main method met five of six marks on walls' structure and gap, which were set beforehand. At GaN's (10-10) wall one domain's Ga layers lie 7.5 pm along c from the other's N layers, against a measured 8 ± 1 (7% less), and the wall expands by 4.7 pm, against 0 ± 4, which is the miss (1.7% of the planes' spacing; Labat et al., doi:10.1021/acsnano.5b03857). That plane is lower than (11-20), as is seen. The gap there is unchanged within 0.4%, where luminescence suggests a fall of 0.55% (arXiv:1607.04036). That met its mark only barely, so small changes of a gap shouldn't be trusted. In GaN with 31% Sc, the steps between facing columns are 2% larger for the metals, and 15% smaller for N, than those imaged in a film that its authors modelled at that share (arXiv:2312.08645).", "frame": "The wall lies in the xy plane, with the domain A above it and B below, and a step moves it upwards, so that B grows. From the non-polar parent, A's cations are shifted against its anions towards +x, and B's towards −x, and at a 90° wall both towards +z as well. A row is a line of atoms along x.", "meanings": "The binding energy is how far the lowest of the wall's places lies below the defect deep in the domain that it prefers. It's about zero or negative for a defect that repels the wall. The highest climb is the largest rise from any place to a later one as the wall passes, where steps beyond those calculated are taken to have the clean barrier.", "binding_energy_eV": {"r²SCAN+rVV10": 0.038, "r²SCAN": 0.039, "PBEsol": 0.052, "LDA": 0.053, "HSE06": 0.05}, "energy_deep_in_B_less_that_deep_in_A_eV": {"r²SCAN+rVV10": 0.077, "r²SCAN": 0.077, "PBEsol": 0.079, "LDA": 0.078, "HSE06": 0.08}, "clean_wall's_barrier_eV": {"r²SCAN+rVV10": 1.025, "r²SCAN": 1.027, "PBEsol": 0.94, "LDA": 0.976, "HSE06": 1.011}, "highest_climb_to_pass_the_defect_upwards_and_downwards_eV": {"r²SCAN+rVV10": [1.234, 1.119], "r²SCAN": [1.236, 1.12], "PBEsol": [1.162, 1.031], "LDA": [1.199, 1.068], "HSE06": [1.238, 1.107]}, "agreement": "The methods agree on the sign of the defect's binding energy to the wall, and span 28% of the largest value. The methods agree on the sign of the highest climb to pass the defect, in the harder direction, less the clean wall's barrier, and span 8% of the largest value.", "as_the_wall_passes": {"states": ["defect deep in A", "wall 3.6 Å below the pair's middle", "top of band 1", "wall 2.5 Å below the pair's middle", "top of band 2", "wall 1.5 Å below the pair's middle", "top of band 3", "wall 0.5 Å below the pair's middle", "top of band 4", "wall 0.5 Å above the pair's middle", "top of band 5", "wall 1.5 Å above the pair's middle", "top of band 6", "wall 2.5 Å above the pair's middle", "top of band 7", "wall 3.6 Å above the pair's middle", "defect deep in B"], "energies_eV": {"r²SCAN+rVV10": [0.0, -0.002, 1.066, -0.038, 0.964, -0.035, 0.736, 0.021, 1.058, 0.094, 0.772, 0.015, 1.081, 0.197, 1.196, 0.165, 0.077], "r²SCAN": [0.0, -0.004, 1.068, -0.039, 0.966, -0.029, 0.76, 0.036, 1.075, 0.108, 0.783, 0.019, 1.088, 0.197, 1.197, 0.165, 0.077], "PBEsol": [0.0, -0.007, 0.97, -0.044, 0.872, -0.052, 0.66, 0.003, 0.961, 0.079, 0.711, 0.007, 1.006, 0.193, 1.11, 0.162, 0.079], "LDA": [0.0, -0.005, 1.011, -0.042, 0.911, -0.053, 0.673, -0.006, 0.988, 0.069, 0.729, 0.004, 1.027, 0.193, 1.146, 0.162, 0.078], "HSE06": [0.0, -0.006, 1.047, -0.043, 0.941, -0.05, 0.709, 0.008, 1.034, 0.083, 0.763, 0.013, 1.073, 0.201, 1.187, 0.167, 0.08]}}, "in_r²SCAN+rVV10": {"clean_wall_energy_mJ_per_m2": 292, "single_domain": {"lattice_Å": {"a": 3.104, "c": 4.973}, "change_of_polarisation_as_the_wall_passes_by_Berry_phases_µC_per_cm2": 269.7}, "deep_in_A": {"Mg in place of Al": {"distances_to_the_nearest_counter_ions_Å": [2.01, 2.02, 2.04, 2.06, 3.16], "Bader_charge": 1.69}, "Hf in place of Al": {"distances_to_the_nearest_counter_ions_Å": [2.0, 2.03, 2.03, 2.03, 2.88], "Bader_charge": 2.33}, "from_the_first_part_to_the_second_Å": [-2.61, -0.59, -1.73], "furthest_move_of_a_host_atom": "N, by 0.18 Å"}, "deep_in_B": {"Mg in place of Al": {"distances_to_the_nearest_counter_ions_Å": [1.99, 1.99, 2.04, 2.07, 2.94], "Bader_charge": 1.69}, "Hf in place of Al": {"distances_to_the_nearest_counter_ions_Å": [1.98, 2.03, 2.03, 2.06, 2.94], "Bader_charge": 2.33}, "from_the_first_part_to_the_second_Å": [-2.49, -0.59, -1.76], "furthest_move_of_a_host_atom": "N, by 0.18 Å"}, "at_the_lowest_of_the_wall's_places": {"Mg in place of Al": {"distances_to_the_nearest_counter_ions_Å": [2.01, 2.02, 2.04, 2.06, 3.16], "Bader_charge": 1.69}, "Hf in place of Al": {"distances_to_the_nearest_counter_ions_Å": [2.0, 2.01, 2.02, 2.04, 2.9], "Bader_charge": 2.34}, "from_the_first_part_to_the_second_Å": [-2.6, -0.6, -1.75], "furthest_move_of_a_host_atom": "N, by 0.18 Å"}}, "from_the_last_filled_level_to_the_first_empty_one_on_the_k-mesh_deep_in_A_deep_in_B_and_at_the_lowest_place_eV": {"r²SCAN+rVV10": [5.02, 4.86, 5.07], "HSE06": [5.86, 5.74, 5.92], "with_the_walls_and_no_defect": {"r²SCAN+rVV10": 5.59, "HSE06": 6.35}}, "structure_in_r²SCAN+rVV10": {"about": "The atoms within 3.9 Å of the first-named part of the defect at the lowest of the wall's places, in Å from it.", "atoms": ["Mg 0.000 0.000 0.000", "N -0.667 -1.261 1.419", "N -0.666 1.873 0.328", "N 2.038 -0.016 -0.052", "N -0.602 -0.627 -1.873", "Al 2.457 -1.190 1.328", "Al 2.458 1.753 0.311", "Al -0.045 2.342 2.009", "Al -0.047 -0.614 3.036", "Al 2.503 -0.597 -1.743", "Al -2.514 1.789 0.367", "Al -0.039 2.936 -1.041", "Al -0.047 -2.948 1.013", "Al -2.517 -1.208 1.405", "Al 0.005 -2.362 -2.063", "N -3.154 0.024 0.104", "Al 0.001 0.612 -3.107", "Hf -2.599 -0.599 -1.754", "N 1.859 2.334 2.002", "N 1.858 -0.601 3.021", "N -0.629 1.157 3.366", "N 1.856 -2.951 0.983", "N 1.854 2.927 -1.058", "N -0.621 -3.503 -0.727", "N -0.608 2.332 -2.745", "N 1.929 -2.353 -2.073", "N 1.918 0.576 -3.099"]}, "run_times": ["r²SCAN+rVV10 relaxation of the unit cell in our DFT code, with starts or steps proposed by the learned potential PET-MAD, and its Berry phases (4 atoms): 26 s on 8 vCPUs (AMD EPYC).", "r²SCAN+rVV10 relaxations and elastic bands of a clean wall in our DFT code, with starts or steps proposed by the learned potential PET-MAD (108 atoms): 710 s on 8 vCPUs (AMD EPYC).", "r²SCAN+rVV10 single points in our DFT code, with a search for lower electronic states, 2 runs (108 to 216 atoms): 142 to 404 s each on 8 vCPUs (AMD EPYC).", "r²SCAN+rVV10 relaxations and elastic bands of the clean wall in the defect's cell, in our DFT code, with starts or steps proposed by the learned potential PET-MAD (216 atoms): 2,170 s on 16 vCPUs (AMD EPYC).", "r²SCAN+rVV10 relaxations of the defect with the wall at one place, in our DFT code, with starts or steps proposed by the learned potential PET-MAD, 10 runs (216 atoms): 99 to 220 s each on 16 vCPUs (AMD EPYC, Intel Xeon).", "r²SCAN+rVV10 relaxations in our DFT code, where the defect's forms at the wall's places differed, from each other's (216 atoms): 41 s on 16 vCPUs (AMD EPYC).", "r²SCAN+rVV10 elastic bands of one step of the wall, in our DFT code, with starts or steps proposed by the learned potential PET-MAD, 7 runs (216 atoms): 503 to 945 s each on 16 vCPUs (AMD EPYC).", "r²SCAN relaxation of the unit cell in our DFT code, with starts or steps proposed by the learned potential PET-MAD, and its Berry phases (4 atoms): 22 s on 8 vCPUs (AMD EPYC).", "r²SCAN single points in our DFT code, with a search for lower electronic states (216 atoms): 356 s on 8 vCPUs (AMD EPYC).", "PBEsol relaxation of the unit cell in our DFT code, with starts or steps proposed by the learned potential PET-MAD, and its Berry phases (4 atoms): 20 s on 8 vCPUs (AMD EPYC).", "PBEsol single points in our DFT code, with a search for lower electronic states (216 atoms): 223 s on 8 vCPUs (AMD EPYC).", "LDA relaxation of the unit cell in our DFT code, with starts or steps proposed by the learned potential PET-MAD, and its Berry phases (4 atoms): 17 s on 8 vCPUs (AMD EPYC).", "LDA single points in our DFT code, with a search for lower electronic states (216 atoms): 212 s on 8 vCPUs (AMD EPYC).", "HSE06 relaxation of the unit cell in our DFT code, with starts or steps proposed by the learned potential PET-MAD (4 atoms): 19 s on 8 vCPUs (AMD EPYC).", "HSE06 single points in our DFT code, with a search for lower electronic states, 2 runs (216 atoms): 95 to 177 s each on one H200.", "r²SCAN+rVV10 single points in our DFT code, with a search for lower electronic states (216 atoms): 1,500 s on 16 vCPUs (AMD EPYC).", "r²SCAN single points in our DFT code, with a search for lower electronic states (216 atoms): 1,014 s on 16 vCPUs (AMD EPYC).", "PBEsol single points in our DFT code, with a search for lower electronic states (216 atoms): 250 s on 16 vCPUs (AMD EPYC).", "LDA single points in our DFT code, with a search for lower electronic states (216 atoms): 237 s on 16 vCPUs (AMD EPYC)."]}